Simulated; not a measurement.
{"formula": "BaO", "space_group": "Fm-3m", "property": "relaxed structure and ground state", "method": {"name": "PBEsol", "program": "dft", "in_general": "The crystal is relaxed with density functional theory in a plane-wave PAW code, using PBEsol, a GGA functional, with spin. DFT starts from a learned potential's guess (PET-MAD or PET-OMat) where that lies near the starting structure, and from the starting structure too where the guess goes far. A few collinear magnetic orders are tried wherever a moment survives, and the relaxation keeps the starting symmetry unless such an order lowers it. All this is at 0 K, for perfectly ordered crystals, without zero-point energy, spin–orbit coupling, a Hubbard U or long-range dispersion forces."}, "structure": {"cell": {"a": 5.49}, "sites": [["Ba", "4a", 0, 0, 0], ["O", "4b", 0.5, 0.5, 0.5]], "relaxed_in": "PBEsol", "starting_structure": "a measured one from the Crystallography Open Database", "before_relaxation": {"space_group": "Fm-3m", "cell": {"a": 5.523}, "sites": [["Ba", "4a", 0, 0, 0], ["O", "4b", 0.5, 0.5, 0.5]]}}, "values": {"volume_Å3_per_atom": 20.68, "density_g_per_cm3": 6.16, "formation_energy_eV_per_atom": -2.597, "band_gap_eV": 1.84, "least_direct_gap_eV": 1.84, "magnetic_order": "none"}, "measured": ["Measured at an unlisted temperature: a = 5.523 Å (Wyckoff, Crystal Structures, volume 1, 1963; COD 9008599). That cell is probably in the old kX units, and so may be 0.2% too short. The relaxed volume is 1.8% smaller."], "notes_on_the_results": {"notes": ["Relaxed BaO: space group Fm-3m, 2 atoms in the primitive cell, 20.68 Å³ per atom, 6.16 g/cm³", "Neighbours: Ba has 6 O at 2.74 Å [BaO₆ octahedron]. O has 6 Ba at 2.74 Å. The shortest Ba–Ba distance is 3.88 Å.", "Formation energy: −2.597 eV per atom, from bcc Ba (space group Im-3m) and O₂ molecules.", "Magnetism: no moments survive from a start with parallel spins.", "Band gap (PBEsol): 1.84 eV, direct, at X."]}, "run_times": {"this_calculation": ["The learned potential PET-MAD, first guess at the structure, which DFT may not use (2 atoms): 9 s on 4 vCPUs (AMD EPYC).", "PBEsol single point, 2 runs (2 atoms): 1 s (6×6×6 k-mesh, spin-polarised) and 1 s (1,024 k-points) on 4 vCPUs (Intel Xeon).", "PBEsol relaxation (2 atoms, 6×6×6 k-mesh, 5 steps): 2 s on 4 vCPUs (Intel Xeon).", "PBEsol single point with band energies, 3 runs (2 atoms, 6×6×6 k-mesh): from 1 s (bands at 68 k-points) to 1 s (bands at 6 k-points) on 4 vCPUs (Intel Xeon), summing to 3 s.", "Together these used 64 vCPU-seconds."]}}